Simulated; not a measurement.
{"formula": "ScHfPtCu", "space_group": "F-43m", "property": "plasma frequency and Fermi velocity", "method": {"name": "r²SCAN", "program": "The DFT code and BoltzTraP2 26.3.1", "known_error": "In our tests on 28 metals, its plasma frequencies missed the measured ones by 13% in the median and were mostly too high, most of all in the magnets Fe and FeSn, at 1.7 and 2.6 times the measured."}, "notes": ["BoltzTraP2 interpolated the bands from 624 irreducible k-points. The sums over the Fermi surface are at 300 K, without spin–orbit coupling. The plasma frequency is Drude's, unscreened. All electrons are taken to have one mean free path λ, which isn't calculated. Correlations that make electrons heavier are left out."], "structure": {"cell": {"a": 6.534}, "sites": [["Sc", "4a", 0, 0, 0], ["Hf", "4b", 0.5, 0.5, 0.5], ["Pt", "4c", 0.25, 0.25, 0.25], ["Cu", "4d", 0.75, 0.75, 0.75]], "relaxed_in": "r²SCAN", "starting_structure": "a calculated one from the Open Quantum Materials Database"}, "values": {"plasma_frequency_eV": 3.94, "rms_fermi_velocity_1e5_m_per_s": 4.05, "resistivity_times_mean_free_path_1e-16_ohm_m2": 13.3}, "ground_state": {"method": "r²SCAN", "program": "dft", "energy_above_hull_meV_per_atom": 69, "magnetic_order": "none"}, "notes_on_the_results": {"notes": ["On their own k-mesh, these sums have 0.63 states per eV and atom at the Fermi level."]}, "run_times": {"this_property": ["r²SCAN single point with band energies, 7 runs (4 atoms, 9×9×9 k-mesh): from 9 s (bands at 45 k-points) to 25 s (bands at 320 k-points) on 4 vCPUs (AMD EPYC), summing to 2.1 min.", "BoltzTraP2, band interpolation and Boltzmann transport, 4 runs (4 atoms, 4 bands): from 6 s (256 irreducible k-points) to 13 s (624 irreducible k-points) on 4 vCPUs (AMD EPYC), summing to 33 s.", "Together these used 11 vCPU-minutes."]}}